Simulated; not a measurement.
{"formula": "Sr2BiInS5", "space_group": "Cmc2_1", "property": "band gap", "method": {"name": "HSE06, without phonons or spin–orbit coupling, but for the values that name the coupling", "program": "dft", "known_error": "In our tests on 56 compounds of Tl, Pb or Bi, HSE06 without spin–orbit coupling missed the measured gap by 0.5 eV on average, and was usually too wide."}, "notes": ["HSE06's band edges were sought on its k-mesh, at points where the ground state's bands lie at or near their edges, and where its own levels pointed to a narrower gap. So a place that symmetry doesn't fix is usually taken from those bands, and is only rough.", "The change that spin–orbit coupling makes to the gap is from HSE06 made self-consistent with it.", "In our tests on 16 gaps under 4 eV, HSE06 with the coupling was 0.2 eV narrower than measured on average, and it can be 1 eV narrower in an ionic crystal.", "Coordinates of k are in the reciprocal axes of the conventional cell."], "values": {"band_gap_eV": 2.31, "gap_type": "indirect", "valence_top_at": "near k = (0.24, 1, 0)", "conduction_bottom_at": "Γ", "least_direct_gap_eV": 2.73, "least_direct_gap_at": "Γ", "band_gap_with_spin_orbit_eV": 2.0, "least_direct_gap_with_spin_orbit_eV": 2.4}, "structure": {"cell": {"a": 4.062, "b": 17.783, "c": 12.427}, "sites": [["Sr", "4a", 0, 0.1101, 0], ["Sr", "4a", 0, 0.1294, 0.3716], ["Bi", "4a", 0, 0.2173, 0.6602], ["In", "4a", 0, 0.4478, 0.2382], ["S", "4a", 0, 0.0447, 0.6245], ["S", "4a", 0, 0.2818, 0.0093], ["S", "4a", 0, 0.316, 0.3207], ["S", "4a", 0, 0.3633, 0.6823], ["S", "4a", 0, 0.4932, 0.9127]], "relaxed_in": "r²SCAN+rVV10", "starting_structure": "a calculated one from the Alexandria database"}, "ground_state": {"method": "r²SCAN+rVV10", "program": "dft", "energy_above_hull_meV_per_atom": 0, "band_gap_eV": 1.86, "band_gap_with_spin_orbit_eV": 1.66, "magnetic_order": "none"}, "run_times": {"this_property": ["HSE06 single point with band energies, 2 runs (18 atoms): 52 s (10 k-points, bands at 2 k-points) and 2.0 min (24 k-points, bands at 1 k-point) on 16 vCPUs (AMD EPYC).", "HSE06+SOC single point with band energies (18 atoms, 10 k-points, bands at 2 k-points): 10 min on 32 vCPUs (Intel Xeon).", "Together these used 6.3 vCPU-hours."]}}